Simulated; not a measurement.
{"formula": "AuAsP2O8", "space_group": "C2/m", "property": "phonon spectrum", "method": {"name": "harmonic phonons by finite displacements in r²SCAN", "program": "Our DFT code for the forces and phonopy 4.13 for the interpolation, with our own scripts for the force constants and sums", "known_error": "In our tests of r²SCAN, 11 of 136 crystals with a measured structure had an imaginary mode, and in 7 crystals whose lowest mode was at 20i to 73i cm⁻¹, VASP's lay within 9 cm⁻¹ of it."}, "notes": ["The force constants are from frozen waves at 6 distinct wavevectors, on a superlattice that is at least 9 Å across.", "The LO–TO splitting is from Born charges and ε∞ found by perturbation theory in our DFT code with r²SCAN.", "The optical frequencies at Γ are without the shift of the longitudinal modes.", "The zone's boundary is listed only where a wave doubles the cell.", "The dispersion's lines are in the reciprocal axes of the conventional cell, and run from Γ up to the wave that doubles the primitive cell. A point with * is interpolated, which is least sure for the lowest branches, and can make a real mode imaginary. At ζ = 0 the longitudinal modes have their shift for that direction. On a superlattice under 10 Å across, a low mode with * can be off by half or more, as one was in our test of HfVGe.", "A negative frequency is an imaginary one.", "Wavevectors q are in the reciprocal axes of the conventional cell.", "The values leave out spin–orbit coupling.", "The remaining notes are on the crystal's structure and ground state.", "In our tests on compounds of Rh, Ir, Pd, Pt or Au with oxygen or a halogen, the gap in r²SCAN was typically 30 to 50% narrower than HSE06's, which may itself be too wide.", "With spin–orbit coupling a gap in r²SCAN is usually too narrow, so it needn't be nearer the real one than the gap without."], "caution": "Some of these results are doubtful; see the notes after them.", "values": {"has_imaginary_modes": true, "most_imaginary_frequency_cm-1": -99, "most_imaginary_at": "q = (1, 0, 0)", "highest_frequency_cm-1": 1308, "optical_frequencies_at_gamma_cm-1": [-86, 73, 81, 155, 166, 174, 175, 255, 282, 289, 289, 312, 347, 416, 436, 452, 465, 471, 511, 532, 539, 541, 580, 664, 669, 887, 935, 943, 986, 1045, 1057, 1229, 1301], "highest_longitudinal_frequency_at_gamma_cm-1": 1307, "frequencies_at_zone_boundary_cm-1": {"q = (1, 0, 0)": [-99, 37, 52, 81, 128, 129, 175, 182, 204, 209, 263, 293, 298, 320, 351, 364, 393, 412, 431, 445, 481, 503, 539, 553, 560, 591, 633, 698, 892, 946, 1008, 1011, 1030, 1135, 1240, 1261], "q = (1, 0, 1/2)": [-92, 51, 56, 107, 121, 156, 161, 172, 187, 205, 258, 293, 294, 327, 351, 363, 405, 409, 431, 452, 469, 503, 538, 549, 564, 592, 634, 698, 892, 946, 1008, 1012, 1031, 1135, 1240, 1260], "q = (0, 0, 1/2)": [-74, -12, 33, 54, 57, 108, 112, 150, 199, 203, 248, 248, 291, 309, 310, 348, 422, 428, 464, 465, 484, 511, 534, 536, 541, 580, 666, 691, 887, 935, 943, 987, 1058, 1068, 1296, 1305], "q = (1/2, 1/2, 1/2)": [-54, 52, 54, 102, 135, 165, 183, 207, 243, 255, 268, 290, 316, 317, 326, 336, 368, 424, 426, 439, 488, 489, 532, 553, 571, 600, 655, 669, 920, 972, 988, 998, 1029, 1132, 1236, 1268], "q = (1/2, 1/2, 0)": [-17, 52, 82, 104, 132, 159, 176, 194, 232, 261, 276, 297, 314, 322, 325, 339, 368, 410, 426, 451, 483, 489, 530, 556, 570, 598, 654, 670, 920, 972, 985, 1006, 1026, 1141, 1241, 1261]}, "dispersion_cm-1": {"(ζ, 0, 0)": {"ζ = 0": [-86, 0, 0, 0, 73, 81, 156, 166, 174, 175, 255, 282, 289, 289, 312, 390, 416, 452, 458, 465, 480, 511, 532, 541, 554, 580, 664, 669, 887, 935, 943, 1039, 1057, 1085, 1263, 1301], "ζ = 1/2*": [-90, 46, 52, 86, 94, 120, 153, 155, 193, 205, 252, 265, 302, 324, 324, 376, 400, 422, 450, 450, 487, 509, 535, 538, 558, 589, 648, 691, 889, 945, 969, 1029, 1036, 1118, 1259, 1274], "ζ = 1": [-99, 37, 52, 81, 128, 129, 175, 182, 204, 209, 263, 293, 298, 320, 351, 364, 393, 412, 431, 445, 481, 503, 539, 553, 560, 591, 633, 698, 892, 946, 1008, 1011, 1030, 1135, 1240, 1261]}, "(0, ζ, 0)": {"ζ = 0": [-86, 0, 0, 0, 73, 81, 155, 167, 174, 175, 255, 282, 289, 289, 347, 405, 416, 436, 452, 471, 474, 511, 532, 539, 541, 580, 664, 669, 887, 935, 986, 1045, 1057, 1085, 1229, 1301], "ζ = 1/2*": [-62, 52, 58, 100, 139, 158, 203, 223, 246, 257, 262, 272, 299, 319, 322, 351, 397, 412, 420, 448, 471, 496, 521, 555, 579, 588, 643, 681, 946, 963, 980, 1009, 1023, 1133, 1233, 1268], "ζ = 1": [-99, 37, 52, 81, 128, 129, 175, 182, 204, 209, 263, 293, 298, 320, 351, 364, 393, 412, 431, 445, 481, 503, 539, 553, 560, 591, 633, 698, 892, 946, 1008, 1011, 1030, 1135, 1240, 1261]}, "(0, 0, ζ)": {"ζ = 0": [-86, 0, 0, 0, 73, 81, 163, 166, 174, 175, 255, 282, 289, 289, 312, 350, 416, 439, 452, 465, 489, 511, 532, 539, 541, 580, 664, 692, 887, 935, 943, 987, 1057, 1068, 1301, 1301], "ζ = 1/4*": [-81, 5, 19, 58, 65, 72, 146, 155, 190, 190, 252, 263, 290, 303, 311, 349, 418, 434, 458, 465, 487, 511, 532, 538, 541, 580, 665, 691, 887, 935, 943, 987, 1057, 1068, 1298, 1304], "ζ = 1/2": [-74, -12, 33, 54, 57, 108, 112, 150, 199, 203, 248, 248, 291, 309, 310, 348, 422, 428, 464, 465, 484, 511, 534, 536, 541, 580, 666, 691, 887, 935, 943, 987, 1058, 1068, 1296, 1305]}}, "density_of_states": {"bin_width_cm-1": 100, "percent_of_modes": [9, 11, 12, 12, 13, 13, 6, 0, 1, 8, 6, 2, 5, 0], "percent_imaginary": 2.4}, "mean_frequency_cm-1": null, "zero_point_energy_meV_per_atom": null, "vibrational_entropy_J_per_K_mol_atoms": null, "isochoric_heat_capacity_J_per_K_mol_atoms": null}, "structure": {"cell": {"a": 7.888, "b": 5.004, "c": 8.444, "beta": 99.98}, "sites": [["Au", "2a", 0, 0, 0], ["As", "2c", 0, 0, 0.5], ["P", "4i", 0.3206, 0, 0.3192], ["O", "4i", 0.2163, 0, 0.4584], ["O", "4i", 0.2267, 0, 0.1517], ["O", "8j", 0.0585, 0.2512, 0.6552]], "relaxed_in": "r²SCAN", "starting_structure": "a calculated one from the Alexandria database"}, "ground_state": {"method": "r²SCAN", "program": "our DFT code", "energy_above_hull_meV_per_atom": 49, "magnetic_order": "none"}, "notes_on_the_results": {"notes": ["There are imaginary modes at 6 of the 6 wavevectors that were calculated. The lowest calculated mode is 99i cm⁻¹ at the zone-boundary point q = (1, 0, 0). It has 98% of its kinetic energy on O. O moves furthest. So the crystal would distort at 0 K, unless zero-point motion prevents it. Heat can make such a structure stable, which harmonic phonons can't show.", "The sums over the modes don't count as values, since they need every mode to be real. With every imaginary mode, which is 2.4% of all, taken as a real one of the same size, the sums over the zone give a mean frequency of 498 cm⁻¹, a zero-point energy of 92.6 meV per atom, and at 298 K an entropy of 17.4 and a heat capacity of 16.1 J/(K·mol of atoms). The lowest gap in the spectrum runs from 512 to 519 cm⁻¹."]}, "run_times": {"this_property": ["Our DFT code, r²SCAN single point, 27 runs (12 atoms, 144 k-points): 26 to 61 s each on 4 vCPUs (Intel Xeon), summing to 19 min.", "Our DFT code, r²SCAN single point, 74 runs (24 atoms, 72 k-points): 8 to 40 s each on 16 vCPUs, summing to 23 min.", "Our DFT code, r²SCAN DFPT permittivity and Born charges with their ground state (12 atoms, 96 k-points, further k-points of its own for the field's response): 25 s on 16 vCPUs (Intel Xeon).", "phonopy, phonon spectrum and thermal properties from given force constants (12 atoms): 9 s on 4 vCPUs (Intel Xeon).", "phonopy, phonon density of states from given force constants (12 atoms): 4 s on 4 vCPUs (Intel Xeon).", "phonopy, phonon dispersion from given force constants (12 atoms): 2 s on 4 vCPUs (Intel Xeon).", "Together these used 7.7 vCPU-hours."]}}